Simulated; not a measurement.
{"material": "amorphous SiO₂/largely crystalline HfO₂ with an oxide layer of 75% Ac and 25% Lu", "family": "dipole layers between amorphous silica and largely crystalline hafnia", "design": {"dopant": "Ac", "codopant": "Lu", "share": 25}, "added_cations_1e14_per_cm2": {"Ac": 5.44, "Lu": 1.81}, "method": "Learned potentials made this structure. NEP89 quenched the two films, and PET-MAD relaxed them, and then, with every mass set to 25 u, melted the middle of the stack at 5000 K, held it at 3200 K for 4.5 ps, cooled it to 1400 K in 9 ps and then to 100 K, and relaxed it. r²SCAN at 500 eV (PAW, Γ point, dipole correction) then relaxed it for up to 12 steps, towards 0.12 eV/Å. Atoms tagged 0 stayed where the potentials put them, and those tagged 2 moved as one body. The undoped stacks' and crystalline oxides' values were calculated beforehand in the DFT code, with the same PAW files. A threshold shift is the vacuum step of a blank, which is the same stack with a layer of HfO₂, less this stack's.", "check_against_measurements": "This method missed its check: for six elements, differences between mean shifts were 0.32 V off, where 0.25 was allowed and predicting no change gives 0.44. That supports a large change's direction, and not its size. The other quantities are unchecked. No measured shift was compared for Ac. No measured shift was compared for Lu.", "limits": "There is no silicon channel, gate metal or fixed charge, and the layer was put at the interface by hand. The potentials have no explicit long-range electrostatics. PET-MAD's energies favour large dipoles more than r²SCAN's do, so it probably exaggerates differences between layers. The slab's free faces can set its gap. The melt's height is fixed by an assumed volume for each oxide, which the added thickness mostly repeats.", "note": "This is one small glass. Its step scatters from glass to glass by 0.6 to 1.2 V, depending on the layer, so only the mean of many is a prediction. A state's shares are as the DFT code divides it among the atoms, and another division would give other shares.", "zero_of_the_shifts": "The blank only adds HfO₂ to HfO₂, which should shift nothing, yet its vacuum step lies 0.26 ± 0.05 V from that of the stack with no layer, for an unknown cause. So the zero of these shifts is unsure by about that much, and those from the blank were mostly more negative than the measured ones.", "threshold_shift_of_all_cells_V": {"mean": -0.499, "standard_error": 0.071, "cells": 128, "mean_from_the_stack_with_no_layer": -0.234}, "r2SCAN": {"vacuum_step_hafnia_less_silica_eV": -0.259, "slab_gap_eV": 3.808, "highest_filled_state_shares": {"O": 0.82, "Si": 0.0, "Hf": 0.01, "Ac": 0.16, "Lu": 0.0}, "lowest_empty_state_shares": {"O": 0.66, "Si": 0.08, "Hf": 0.09, "Ac": 0.14, "Lu": 0.02}, "threshold_shift_V": -1.093, "largest_force_left_eV_per_angstrom": 0.049, "dopants": {"Ac": {"effective_coordination_number": 5.6, "oxygen_bond_angstrom": 2.543, "share_of_its_oxygens_on_Si": 0.24, "share_of_its_oxygens_on_Hf": 0.64}, "Lu": {"effective_coordination_number": 4.93, "oxygen_bond_angstrom": 2.22, "share_of_its_oxygens_on_Si": 0.18, "share_of_its_oxygens_on_Hf": 0.73}}, "Si_O_Si_bridges": 46, "oxygens_on_one_Si": 4, "O_O_bonds": 0}, "structure_from_the_learned_potentials": {"cell_angstrom": [10.5, 10.5, 30.0], "elements": "O O O O Si O O Si O Si O Si O O O O O Si Si O O Si Si Si O Si O O O Si O O O Si Si O O O Si O Si O O Si O Si O O Si O O O O O Si O O O O O O Si O Si Si O O O Si O O Si O O Hf O O O O O Hf O Hf Hf O O O Hf Hf O Hf Hf O O Hf Hf O O O O O O O O O Hf O O Hf Hf O O O O O O O Hf O O O Hf Hf Hf O Hf Hf O O O Hf O O O Hf O O O Hf O Hf O Hf O O O O O Ac O O Ac Ac Ac Lu Ac O Ac O Lu O O O O", "tags": "11101010110011101010101001111111010100000111000000000001100111001111000111221212221211212222211111112212122121221211212111211122221221122111212211111111111111111111", "positions_angstrom": [[2.825, 5.757, 11.739], [7.8, 8.196, 9.993], [9.353, 1.633, 12.188], [5.884, 2.443, 5.715], [0.499, 1.632, 11.833], [0.564, 1.267, 5.63], [5.347, 3.64, 14.244], [8.22, 1.629, 8.516], [8.901, 5.961, 9.487], [4.101, 5.37, 10.731], [4.979, 0.571, 7.481], [3.121, 4.092, 7.898], [3.682, 10.226, 11.702], [0.569, 9.287, 9.938], [1.419, 8.005, 12.048], [8.508, 2.124, 5.476], [9.395, 8.966, 11.98], [9.2, 8.319, 6.093], [1.643, 8.354, 9.158], [8.0, 7.351, 5.487], [5.534, 0.808, 10.111], [5.835, 0.018, 8.734], [7.966, 8.219, 11.625], [1.862, 1.843, 8.993], [3.276, 1.653, 5.847], [4.455, 7.905, 9.197], [8.215, 2.098, 10.023], [3.442, 4.78, 9.37], [0.159, 5.706, 11.568], [1.508, 6.56, 11.275], [8.757, 4.146, 11.542], [1.453, 6.826, 9.699], [7.012, 6.582, 7.764], [9.09, 5.629, 11.042], [3.934, 6.487, 6.385], [3.14, 8.77, 9.57], [9.583, 1.3, 7.712], [5.411, 6.386, 5.691], [4.66, 1.943, 6.665], [0.157, 7.94, 5.443], [6.974, 6.236, 6.162], [0.888, 0.086, 12.247], [3.174, 1.75, 9.916], [8.253, 2.618, 11.515], [1.915, 0.639, 7.901], [9.534, 1.0, 6.109], [1.792, 3.168, 8.03], [2.84, 7.321, 5.526], [8.152, 7.243, 8.724], [7.395, 0.229, 8.327], [2.162, 9.77, 5.64], [4.149, 7.168, 7.827], [7.429, 4.682, 5.844], [3.195, 5.057, 6.61], [1.643, 8.293, 6.023], [4.41, 2.108, 12.211], [4.798, 6.81, 10.357], [9.048, 9.944, 5.842], [7.467, 2.858, 7.757], [8.244, 6.63, 11.988], [5.149, 4.491, 11.598], [4.175, 1.053, 10.998], [4.41, 3.12, 7.754], [1.981, 0.748, 6.256], [5.411, 3.267, 12.709], [0.698, 1.866, 10.206], [5.627, 8.944, 8.929], [1.158, 2.555, 12.943], [7.337, 3.072, 6.149], [9.196, 7.953, 7.696], [1.437, 8.235, 7.62], [0.421, 9.224, 11.551], [7.312, 9.139, 16.385], [0.425, 5.669, 20.226], [2.24, 0.501, 24.129], [0.487, 6.9, 24.553], [3.975, 3.366, 20.899], [2.243, 9.748, 22.544], [3.999, 8.637, 20.937], [5.74, 9.756, 22.541], [9.239, 0.503, 24.127], [5.74, 7.228, 22.742], [9.172, 9.222, 20.202], [5.74, 0.505, 24.125], [3.895, 5.837, 19.9], [4.784, 0.422, 19.508], [5.74, 1.978, 22.735], [3.94, 2.191, 19.148], [7.491, 8.342, 23.025], [7.49, 4.46, 24.498], [5.74, 5.755, 24.13], [0.491, 3.088, 23.027], [3.991, 4.459, 24.501], [0.435, 3.18, 20.925], [8.851, 3.137, 16.743], [8.583, 10.245, 17.437], [3.785, 8.166, 16.287], [4.093, 2.055, 17.159], [5.52, 3.471, 18.793], [2.553, 8.7, 18.576], [0.49, 4.458, 24.498], [9.24, 7.224, 22.732], [0.551, 8.714, 20.836], [7.493, 6.902, 24.552], [7.516, 8.327, 20.946], [7.491, 3.092, 23.024], [2.24, 7.221, 22.738], [7.456, 3.447, 20.957], [3.989, 8.34, 23.028], [9.178, 4.604, 20.41], [7.49, 9.71, 24.5], [0.488, 9.707, 24.495], [7.515, 5.669, 19.698], [2.24, 1.971, 22.737], [2.181, 0.987, 19.704], [5.55, 8.166, 18.667], [3.988, 6.901, 24.557], [5.849, 4.568, 20.375], [9.241, 1.974, 22.737], [9.38, 3.406, 18.814], [2.159, 3.536, 18.904], [2.217, 4.862, 20.488], [3.989, 3.091, 23.026], [3.853, 7.028, 18.057], [7.667, 1.439, 16.751], [0.474, 2.035, 19.251], [2.24, 5.751, 24.13], [5.739, 4.506, 22.543], [3.989, 1.651, 24.553], [3.991, 9.709, 24.502], [1.355, 4.34, 17.126], [7.489, 1.652, 24.55], [9.238, 9.751, 22.542], [7.46, 10.2, 19.258], [5.854, 9.374, 20.283], [9.241, 4.501, 22.54], [0.49, 1.649, 24.556], [2.244, 10.279, 15.116], [2.324, 9.556, 20.318], [9.934, 0.356, 19.178], [9.24, 5.754, 24.124], [0.508, 2.272, 17.217], [0.491, 8.337, 23.024], [2.242, 4.5, 22.545], [6.919, 2.537, 12.413], [2.124, 6.106, 17.563], [1.899, 3.678, 15.396], [5.435, 10.453, 14.63], [3.731, 9.127, 13.676], [9.528, 2.653, 14.932], [7.381, 4.408, 16.53], [1.129, 8.335, 16.383], [4.928, 10.18, 16.934], [0.191, 4.769, 14.044], [0.994, 1.539, 15.158], [7.677, 0.194, 14.188], [0.949, 6.846, 14.681], [7.386, 6.745, 17.501], [5.123, 5.773, 17.151], [5.358, 3.782, 16.43], [10.07, 4.908, 16.541], [9.907, 10.324, 15.891], [6.916, 8.945, 12.556], [9.27, 8.38, 18.358]]}, "structure_after_r2SCAN": {"cell_angstrom": [10.5, 10.5, 30.0], "elements": "O O O O Si O O Si O Si O Si O O O O O Si Si O O Si Si Si O Si O O O Si O O O Si Si O O O Si O Si O O Si O Si O O Si O O O O O Si O O O O O O Si O Si Si O O O Si O O Si O O Hf O O O O O Hf O Hf Hf O O O Hf Hf O Hf Hf O O Hf Hf O O O O O O O O O Hf O O Hf Hf O O O O O O O Hf O O O Hf Hf Hf O Hf Hf O O O Hf O O O Hf O O O Hf O Hf O Hf O O O O O Ac O O Ac Ac Ac Lu Ac O Ac O Lu O O O O", "tags": "11101010110011101010101001111111010100000111000000000001100111001111000111221212221211212222211111112212122121221211212111211122221221122111212211111111111111111111", "positions_angstrom": [[2.827, 5.725, 11.735], [7.804, 8.21, 9.968], [9.408, 1.683, 12.141], [5.884, 2.443, 5.715], [0.536, 1.614, 11.758], [0.564, 1.267, 5.63], [5.411, 3.739, 14.15], [8.22, 1.629, 8.516], [8.927, 5.977, 9.466], [4.092, 5.394, 10.712], [4.979, 0.571, 7.481], [3.121, 4.092, 7.898], [3.668, 10.268, 11.692], [0.54, 9.281, 9.943], [1.463, 8.05, 12.046], [8.508, 2.124, 5.476], [9.383, 8.921, 11.994], [9.2, 8.319, 6.093], [1.639, 8.376, 9.165], [8.0, 7.351, 5.487], [5.525, 0.81, 10.1], [5.835, 0.018, 8.734], [7.944, 8.178, 11.599], [1.862, 1.843, 8.993], [3.276, 1.653, 5.847], [4.429, 7.945, 9.181], [8.206, 2.087, 10.011], [3.451, 4.798, 9.346], [0.16, 5.782, 11.569], [1.535, 6.595, 11.324], [8.858, 4.138, 11.468], [1.526, 6.855, 9.733], [7.012, 6.582, 7.764], [9.121, 5.643, 11.026], [3.934, 6.487, 6.385], [3.137, 8.858, 9.501], [9.583, 1.3, 7.712], [5.411, 6.386, 5.691], [4.66, 1.943, 6.665], [0.157, 7.94, 5.443], [6.974, 6.236, 6.162], [0.829, 0.082, 12.266], [3.172, 1.781, 9.904], [8.286, 2.643, 11.485], [1.915, 0.639, 7.901], [9.534, 1.0, 6.109], [1.792, 3.168, 8.03], [2.84, 7.321, 5.526], [8.152, 7.243, 8.724], [7.395, 0.229, 8.327], [2.162, 9.77, 5.64], [4.149, 7.168, 7.827], [7.429, 4.682, 5.844], [3.195, 5.057, 6.61], [1.643, 8.293, 6.023], [4.441, 2.185, 12.144], [4.741, 6.868, 10.36], [9.048, 9.944, 5.842], [7.467, 2.858, 7.757], [8.198, 6.593, 11.947], [5.2, 4.554, 11.526], [4.17, 1.087, 10.996], [4.41, 3.12, 7.754], [1.981, 0.748, 6.256], [5.458, 3.322, 12.635], [0.66, 1.798, 10.123], [5.633, 8.942, 8.899], [1.367, 2.534, 12.717], [7.337, 3.072, 6.149], [9.196, 7.953, 7.696], [1.437, 8.235, 7.62], [0.42, 9.208, 11.566], [7.764, 8.865, 16.186], [0.835, 5.346, 19.956], [2.65, 0.22, 23.932], [0.898, 6.618, 24.357], [4.378, 3.108, 20.723], [2.654, 9.466, 22.348], [4.409, 8.374, 20.745], [6.151, 9.474, 22.345], [9.65, 0.221, 23.93], [6.151, 6.947, 22.546], [9.593, 8.907, 20.035], [6.15, 0.223, 23.929], [4.314, 5.573, 19.711], [5.23, 0.182, 19.314], [6.15, 1.697, 22.539], [4.34, 1.933, 18.996], [7.902, 8.06, 22.828], [7.901, 4.178, 24.302], [6.15, 5.473, 23.933], [0.902, 2.806, 22.83], [4.402, 4.177, 24.305], [0.824, 2.88, 20.747], [9.2, 2.829, 16.621], [9.005, 9.929, 17.302], [4.239, 7.872, 16.061], [4.413, 1.839, 17.017], [5.933, 3.197, 18.617], [2.978, 8.445, 18.374], [0.901, 4.176, 24.302], [9.651, 6.942, 22.536], [0.977, 8.393, 20.663], [7.904, 6.62, 24.355], [7.914, 8.041, 20.762], [7.902, 2.81, 22.828], [2.651, 6.939, 22.542], [7.854, 3.168, 20.775], [4.4, 8.058, 22.832], [9.586, 4.287, 20.211], [7.901, 9.428, 24.303], [0.899, 9.426, 24.299], [7.944, 5.363, 19.481], [2.651, 1.689, 22.541], [2.609, 0.704, 19.56], [5.966, 7.933, 18.464], [4.399, 6.619, 24.36], [6.273, 4.317, 20.167], [9.652, 1.692, 22.541], [9.742, 3.033, 18.666], [2.564, 3.26, 18.738], [2.647, 4.594, 20.29], [4.4, 2.809, 22.83], [4.286, 6.787, 17.836], [8.062, 1.122, 16.637], [0.893, 1.726, 19.084], [2.65, 5.469, 23.934], [6.15, 4.225, 22.347], [4.4, 1.369, 24.356], [4.402, 9.427, 24.306], [1.728, 4.073, 16.972], [7.9, 1.37, 24.354], [9.648, 9.47, 22.345], [7.917, 9.938, 19.12], [6.274, 9.11, 20.076], [9.652, 4.219, 22.344], [0.901, 1.367, 24.36], [2.732, 10.076, 15.018], [2.729, 9.265, 20.124], [10.393, 0.035, 19.04], [9.65, 5.472, 23.928], [0.918, 1.995, 17.075], [0.902, 8.055, 22.828], [2.653, 4.218, 22.349], [6.954, 2.615, 12.349], [2.586, 5.812, 17.328], [2.21, 3.415, 15.239], [5.87, 10.478, 14.526], [4.342, 8.982, 13.493], [9.848, 2.277, 14.818], [7.735, 4.058, 16.248], [1.587, 8.098, 16.154], [5.28, 9.98, 16.761], [0.43, 4.528, 13.927], [1.396, 1.258, 15.054], [8.15, 0.107, 14.17], [1.201, 6.604, 14.451], [7.851, 6.467, 17.247], [5.585, 5.526, 17.018], [5.675, 3.561, 16.283], [10.406, 4.624, 16.447], [10.367, 10.086, 15.786], [6.846, 8.865, 12.481], [9.677, 8.075, 18.185]]}, "run_times": ["melt and quench of 2 cells with the learned potential PET-MAD, 64 runs (164 atoms): 3,224 to 7,169 s each on 4 vCPUs (AMD EPYC, Intel Xeon).", "r²SCAN relaxation, 128 runs (164 atoms): 343 to 2,541 s each on 16 vCPUs (AMD EPYC, Intel Xeon).", "HSE06 single point, 4 runs (164 atoms): 760 to 2,092 s each on 16 vCPUs (AMD EPYC, Intel Xeon)."]}